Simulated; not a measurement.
{"title": "Rh dissolved in HfC", "series": ["Guests in HfC, between the sites", "Guests in HfC, on the C site", "Guests in HfC, on the Hf site", "Rh in conducting carbides, between the sites", "Rh in conducting carbides, on a metal's site", "Rh in conducting carbides, on a non-metal's site"], "method": "Plane-wave PAW DFT in our DFT code, in a neutral periodic cell of the ideal crystal, of fixed size, at 0 K, with no zero-point energy or spin–orbit coupling. The learned potentials PET-MAD-S 1.6 and PET-OMat-S 1.0 proposed starting structures, and give none of the values. r²SCAN relaxed them with quicker settings: a 2×2×2 k-mesh, a smearing of 0.2 eV, coarser grids, larger cores for a host's late metals, and plane waves that fade out around 390 eV. r²SCAN's energies are single points at those structures, on a 5×5×5 mesh (interpolated from a coarser one) with that cutoff at 450 eV and a search for lower electronic and magnetic states, and are extrapolated from a smearing of 0.1 eV to none. PBEsol, RPBE and optB86b-vdW gave single points on the coarse mesh, with spin only where r²SCAN has moments and with those structures stretched to each one's own lattice, and take r²SCAN's correction for the mesh.", "definitions": "A solution energy is that of putting one guest atom in the crystal, and is positive where that costs energy. The guest comes from face-centred cubic Rh. A removed host atom goes to a reservoir at either of two limits. Each is where the host meets that pure element (hexagonal close-packed Hf; diamond) or, if that comes first, where the other element's vacancies cost nothing. Each method has its own limits, which are named as in r²SCAN. These are outer bounds, which ignore antisites, the host's other compounds and any that the guest would form. A relaxation volume is by how much the defect would swell a free crystal, from the cell's pressure. The strain energy is roughly what that swelling would take off the solution energy, and hasn't been taken off. A route's highest saddle includes the making of any vacancy, and so is its activation energy in equilibrium, along its easiest direction. Routes and sites that aren't listed aren't compared, and may be lower.", "known_errors": "These solution energies haven't been checked against measurements. Interstitials' barriers in compounds haven't been checked against measurements. In compounds, activation energies were on average 51% off the measured ones, and 9 of 10 were too high. That misses our mark for the values. In tests, a final mesh 1.6 times as dense moved 9 solution energies by 0.03 eV on average (0.9% of their size, and 0.06 eV at most). Cells of twice the size moved 15 solution energies by 0.05 eV on average (1.4% of their size, and 0.19 eV at most). VASP in our DFT code's place moved 9 solution energies by 0.01 eV on average (0.3% of their size, and 0.03 eV at most).", "doubts": ["Some of these results are doubtful; see the notes after them."], "host": {"name": "HfC", "structure": "rock salt", "space_group": "Fm-3m (225)", "r²SCAN lattice constants, Å": [4.641, 4.641, 4.641], "r²SCAN bulk modulus, GPa": 245, "supercell": "128 sites, at least 13.13 Å from their images", "formation energy, eV per atom": {"r²SCAN": -1.14, "PBEsol": -1.0, "RPBE": -0.97, "optB86b-vdW": -1.05}, "r²SCAN mean Bader charges, e": {"Hf": 2.07, "C": -2.07}, "r²SCAN chemical potentials, in eV from the pure elements'": {"Hf-rich (where C vacancies cost nothing)": {"Hf": -0.84, "C": -1.44}, "C-rich": {"Hf": -2.28, "C": 0.0}}}, "sites": {"on the Hf site": {"solution energy, eV": {"against pure Hf": {"r²SCAN": 4.58, "PBEsol": 4.48, "RPBE": 4.3, "optB86b-vdW": 4.45}, "Hf-rich (where C vacancies cost nothing)": {"r²SCAN": 3.75, "PBEsol": 3.69, "RPBE": 3.47, "optB86b-vdW": 3.77}, "C-rich": {"r²SCAN": 2.3, "PBEsol": 2.47, "RPBE": 2.35, "optB86b-vdW": 2.35}}, "agreement": "r²SCAN, PBEsol, RPBE and optB86b-vdW put its value against pure Hf from 4.30 to 4.58 eV, a spread of 6% of r²SCAN's value.", "in r²SCAN": {"guest's nearest atoms' distances, Å": {"C": [2.32, 2.32, 2.33, 2.33, 2.33, 2.33]}, "guest's Bader charge, e": 0.5, "guest's Bader volume, Å³": 14.3, "guest's moment, μB": 0.0, "relaxation volume, Å³": -4.3, "those distances in the perfect crystal, Å": {"C": [2.32, 2.32, 2.32, 2.32, 2.32, 2.32]}, "guest's distance from the site, Å": 0.0, "largest move of a host atom, Å": 0.03, "strain energy of the fixed cell, eV": 0.01, "atoms around the guest (x y z from it, Å)": "C -2.32 0.00 0.00; C 0.00 -2.32 0.00; C 0.00 0.00 2.33; C 0.00 0.00 -2.33; C 0.00 2.33 0.00; C 2.33 0.00 0.00; Hf -2.30 -2.30 0.00; Hf -2.30 0.00 -2.30; Hf 0.00 -2.30 -2.30; Hf -2.30 0.00 2.30; Hf -2.30 2.30 0.00; Hf 0.00 -2.30 2.30; Hf 2.30 -2.30 0.00; Hf 0.00 2.30 -2.30; Hf 0.00 2.30 2.30; Hf 2.30 0.00 -2.30; Hf 2.30 2.30 0.00; Hf 2.30 0.00 2.30"}}, "on the C site": {"solution energy, eV": {"against pure C": {"r²SCAN": 4.91, "PBEsol": 4.98, "RPBE": 4.67, "optB86b-vdW": 4.88}, "Hf-rich (where C vacancies cost nothing)": {"r²SCAN": 3.47, "PBEsol": 3.76, "RPBE": 3.55, "optB86b-vdW": 3.46}, "C-rich": {"r²SCAN": 4.91, "PBEsol": 4.98, "RPBE": 4.67, "optB86b-vdW": 4.88}}, "agreement": "r²SCAN, PBEsol, RPBE and optB86b-vdW put its value against pure C from 4.67 to 4.98 eV, a spread of 6% of r²SCAN's value.", "in r²SCAN": {"guest's nearest atoms' distances, Å": {"Hf": [2.49, 2.49, 2.49, 2.49, 2.49, 2.49]}, "guest's Bader charge, e": -1.51, "guest's Bader volume, Å³": 19.2, "guest's moment, μB": 0.0, "relaxation volume, Å³": 14.7, "those distances in the perfect crystal, Å": {"Hf": [2.32, 2.32, 2.32, 2.32, 2.32, 2.32]}, "guest's distance from the site, Å": 0.01, "largest move of a host atom, Å": 0.18, "strain energy of the fixed cell, eV": 0.1, "atoms around the guest (x y z from it, Å)": "Hf -2.49 0.01 0.01; Hf 0.01 0.01 -2.49; Hf 0.01 -2.49 0.01; Hf 0.01 2.49 0.01; Hf 2.49 0.01 0.01; Hf 0.01 0.01 2.49; C -2.33 0.01 -2.33; C 0.01 -2.33 -2.33; C -2.33 -2.33 0.01; C 0.01 2.34 -2.33; C -2.33 2.34 0.01; C 2.35 0.01 -2.33; C -2.33 0.01 2.35; C 2.35 -2.33 0.01; C 0.01 -2.33 2.35; C 2.35 2.34 0.01; C 0.01 2.34 2.35; C 2.35 0.01 2.35"}}, "added, as an interstitial": {"solution energy, eV": {"r²SCAN": 7.43, "PBEsol": 7.24, "RPBE": 7.04, "optB86b-vdW": 7.33}, "agreement": "r²SCAN, PBEsol, RPBE and optB86b-vdW put it from 7.04 to 7.43 eV, a spread of 5% of r²SCAN's value.", "in r²SCAN": {"form": "The guest is on a site of C, 0.13 Å from its centre. An atom of C (2.1 Å from the guest) lies off the sites, 1.54 Å from an atom of C.", "guest's nearest atoms' distances, Å": {"C": [2.08], "Hf": [2.5, 2.5, 2.53, 2.54, 2.56, 2.59]}, "guest's Bader charge, e": -1.11, "guest's Bader volume, Å³": 17.8, "guest's moment, μB": 0.0, "relaxation volume, Å³": 20.7, "atoms around the guest (x y z from it, Å)": "C 1.05 1.45 1.05; Hf -2.50 -0.13 0.04; Hf 0.04 -0.13 -2.50; Hf 2.52 -0.21 0.07; Hf 0.07 -0.21 2.53; Hf -0.21 2.54 -0.22; Hf 0.05 -2.59 0.05; C 0.18 2.13 2.12; C 2.12 2.13 0.18; C -2.29 -0.12 -2.29; C -2.37 2.23 0.01; C 0.01 2.23 -2.37; C 2.36 -0.13 -2.30; C -2.30 -0.13 2.36; C 0.04 -2.45 -2.30; C -2.30 -2.45 0.04; C 2.37 -2.47 0.04; C 0.04 -2.47 2.37; C 2.44 -0.20 2.45", "strain energy of the fixed cell, eV": 0.2}}}, "compared": {"Hf-rich (where C vacancies cost nothing)": {"lowest of these sites": {"r²SCAN": "C site", "PBEsol": "Hf site", "RPBE": "Hf site", "optB86b-vdW": "C site"}, "each route's highest saddle over the guest on its lowest site, or in a pair with a vacancy where that lies lower, eV": {"as an interstitial": {"r²SCAN": 5.76, "PBEsol": 5.53, "RPBE": 5.32, "optB86b-vdW": 5.74}, "by Hf vacancies": {"r²SCAN": 12.27, "PBEsol": 11.46, "RPBE": 10.69, "optB86b-vdW": 12.07}, "by C vacancies": {"r²SCAN": 3.3, "PBEsol": 3.03, "RPBE": 2.94, "optB86b-vdW": 3.17}}, "such a pair's depth under the lowest site, with its vacancy paid for and with no clusters, eV": {"on C sites": {"r²SCAN": 0.28, "PBEsol": 0.26, "RPBE": 0.21, "optB86b-vdW": 0.3}}, "lowest of these routes": {"r²SCAN": "by C vacancies", "PBEsol": "by C vacancies", "RPBE": "by C vacancies", "optB86b-vdW": "by C vacancies"}}, "C-rich": {"lowest of these sites": {"r²SCAN": "Hf site", "PBEsol": "Hf site", "RPBE": "Hf site", "optB86b-vdW": "Hf site"}, "each route's highest saddle over the guest on its lowest site, eV": {"as an interstitial": {"r²SCAN": 6.64, "PBEsol": 6.49, "RPBE": 6.23, "optB86b-vdW": 6.54}, "by Hf vacancies": {"r²SCAN": 10.27, "PBEsol": 9.98, "RPBE": 9.36, "optB86b-vdW": 10.04}, "by C vacancies": {"r²SCAN": 7.07, "PBEsol": 6.42, "RPBE": 6.09, "optB86b-vdW": 6.81}}, "lowest of these routes": {"r²SCAN": "as an interstitial", "PBEsol": "by C vacancies", "RPBE": "by C vacancies", "optB86b-vdW": "as an interstitial"}}}, "notes_on_the_results": {"doubts": ["The route by Hf vacancies has doubts, which its own record lists."]}, "run_times": ["r²SCAN relaxation of the perfect supercell, in our DFT code (128 atoms): 133 s on 16 vCPUs (AMD EPYC).", "r²SCAN single points at the full cutoff, on the fine mesh with a search for lower electronic states, and on the coarse mesh, in our DFT code (128 atoms): 469 s on 32 vCPUs (AMD EPYC).", "single points in PBEsol, RPBE, optB86b-vdW, in our DFT code (128 atoms): 237 s on 8 vCPUs (AMD EPYC).", "relaxations of a reference crystal or molecule in each functional, in our DFT code, 8 runs (1 to 8 atoms): 5 to 24 s each on 8 vCPUs (AMD EPYC).", "a search for single sites' forms with the learned potential PET-OMat-S 1.0, which only proposes structures, 2 runs (128 atoms): 82 to 93 s each on 4 vCPUs (AMD EPYC).", "r²SCAN relaxations of one site, in our DFT code, 2 runs (128 atoms): 388 to 447 s each on 8 vCPUs (AMD EPYC 9755).", "r²SCAN single points at the full cutoff, on the fine mesh with a search for lower electronic states, and on the coarse mesh, in our DFT code, 5 runs (128 to 129 atoms): 42 to 79 s each on one H100.", "single points in PBEsol, RPBE, optB86b-vdW, in our DFT code, 3 runs (128 to 129 atoms): 13 to 22 s each on one H100.", "a search for forms and paths with the learned potential PET-OMat-S 1.0, which only proposes structures (129 atoms): 1,068 s on 8 vCPUs (AMD EPYC).", "a stretch of the search for the lowest path, which is many r²SCAN relaxations and elastic bands, in our DFT code (129 atoms): 455 s on one H100."]}